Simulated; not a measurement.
{"formula": "Nb2CrRu", "space_group": "P4/mmm", "property": "orbital make-up of the electronic states", "method": {"name": "r²SCAN, with Löwdin's projections of the states", "program": "our DFT code", "known_error": "In our tests on 61 crystals, our DFT code and VASP agreed within 0.05 eV on a centre and 1 point on a share nine times in ten, but another choice of orbitals often changes a share by 10 to 60% of itself, and typically moves a centre by 0.1 eV, or by 0.3 for an early metal's d and 0.7 for a metal's p."}, "notes": ["Our DFT code projects the states on free atoms' orbitals, made orthogonal by Löwdin's method, and our own script averages over energy, so counts and shares are approximate.", "A shell's centre is the mean energy of the middle 80% of its filled states, over all its element's atoms, and its marks are the means around their 10% and 90% points. Its count includes its share of the bonds, so a formally empty shell has one too.", "Energies are from the Fermi level, and states are counted down to −12 eV, or −17 for Nb 4d and Cr 3d. A shell may have gaps between its marks, so its centre is a mean and needn't be a level. Weight in a distant band can pull a mark far out, and the centre too.", "Densities of states are of both spins, and are converged to about 5%, except beside narrow peaks and in dips. Those at the Fermi level are averaged over about 0.1 eV, so beside a steep edge they take in its tail.", "The rest of the states lies in shells that aren't named, such as most elements' outer s, or in no orbital, as between the atoms. Most metals' empty p shells aren't projected on, so their neighbours' counts and shares take in part of that weight.", "The remaining notes are on the crystal's structure and ground state.", "r²SCAN puts the magnetic metals Cr, Fe and Co too low in energy beside many of their compounds, so one that has been made can seem unstable, most of all where that element is among its competing phases."], "structure": {"cell": {"a": 3.114, "c": 6.268}, "sites": [["Nb", "2g", 0, 0, 0.2402], ["Cr", "1c", 0.5, 0.5, 0], ["Ru", "1d", 0.5, 0.5, 0.5]], "relaxed_in": "r²SCAN", "starting_structure": "a calculated one from the Alexandria database"}, "values": {"filled_shells": {"Nb 4d": {"electrons_per_atom": 4.1, "centre_eV": -2.84, "lower_mark_eV": -4.7, "upper_mark_eV": -1.1}, "Cr 3d": {"electrons_per_atom": 5.2, "centre_eV": -1.72, "lower_mark_eV": -3.6, "upper_mark_eV": -0.5}, "Ru 4d": {"electrons_per_atom": 7.3, "centre_eV": -3.25, "lower_mark_eV": -4.8, "upper_mark_eV": -1.4}}, "states_at_the_fermi_level_per_eV_per_atom": 0.34, "mean_states_per_eV_per_atom_in_ranges_from_the_fermi_level": {"−1.5 to 0 eV": 0.87, "−0.3 to 0 eV": 0.27, "0 to 0.3 eV": 0.51, "0 to 1.5 eV": 1.05}, "shares_at_the_fermi_level_percent": {"Nb 4d": 38, "Cr 3d": 25, "Ru 4d": 21, "the rest": 16}, "states_at_the_fermi_level_per_eV_per_atom_of_its_element": {"Nb 4d": 0.26, "Cr 3d": 0.34, "Ru 4d": 0.29}}, "ground_state": {"method": "r²SCAN", "program": "our DFT code", "energy_above_hull_meV_per_atom": 49, "magnetic_order": "none"}, "notes_on_the_results": {"notes": ["Within 1.5 eV of the Fermi level the density of states, per eV and atom and averaged over about 0.1 eV, is highest (1.82) at +1.30 eV. Within 1.5 eV of the Fermi level it is lowest (0.26) at −0.15 eV."]}, "run_times": {"this_property": ["Our DFT code, r²SCAN single point with density of states (4 atoms, 726 k-points, 4,851-point k-mesh for the density of states): 20 s on 4 vCPUs (AMD EPYC)."]}}